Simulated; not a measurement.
{"formula": "BaPd2Se4", "space_group": "P2_1/m", "property": "refractive index and optical absorption", "method": {"name": "r²SCAN+rVV10 by independent particles, moved to HSE06's gap, without excitons, local fields, phonons or spin–orbit coupling", "program": "dft", "known_error": "In our tests on 54 crystals with direct gaps over 1.2 eV, it missed the refractive index measured below the gap by 3% on average, while Abbe numbers were about a quarter too high, and absorption near the edge was often only half the measured."}, "notes": ["The onsets share the error of HSE06's gap. In our tests on nine compounds of Pd, Pt or Ir without moments, none an oxide, fluoride or chloride, HSE06 missed the measured gap by 0.3 eV on average, either way.", "Coordinates of k are in the reciprocal axes of the conventional cell."], "caution": "The crystal's structure or ground state is in some doubt; see the notes after the results.", "values": {"refractive_index_at_long_wavelengths": 3.27, "electronic_permittivity": 10.7, "refractive_index_at_589_nm": 4.39, "refractive_index_at_589_nm_by_polarisation": {"at 39° from c": 4.39, "along b": 4.25, "at 19° from a": 4.58}, "birefringence_at_long_wavelengths": 0.226, "birefringence_at_589_nm": 0.337, "abbe_number": null, "onset_of_direct_absorption_at_1_per_μm_eV": 1.44, "onset_above_band_gap_eV": 0.32, "onset_of_direct_absorption_at_10_per_μm_eV": 1.94, "direct_absorption_at_589_nm_per_μm": 22, "efficiency_of_an_ideal_solar_cell_0.5_μm_thick_by_direct_absorption_percent": 23.8}, "structure": {"cell": {"a": 6.961, "b": 7.073, "c": 7.579, "beta": 110.27}, "sites": [["Ba", "2e", 0.2805, 0.25, 0.4882], ["Pd", "2a", 0, 0, 0], ["Pd", "2e", 0.5192, 0.25, 0.0143], ["Se", "2e", 0.0443, 0.25, 0.7938], ["Se", "2e", 0.7863, 0.25, 0.4849], ["Se", "4f", 0.3724, 0.0018, 0.1533]], "relaxed_in": "r²SCAN+rVV10", "starting_structure": "a calculated one, made by putting other elements into a structure from the Materials Project or the Crystallography Open Database and relaxing it with the learned potential PET-OMat"}, "ground_state": {"method": "r²SCAN+rVV10", "program": "dft", "energy_above_hull_meV_per_atom": 0, "magnetic_order": "none"}, "notes_on_the_results": {"notes": ["Every transition is moved up by 0.47 eV, which makes the least direct gap 1.24 eV, as in HSE06. The band gap in HSE06 is 1.12 eV, and without phonons nothing is absorbed between the two.", "The transition across r²SCAN+rVV10's least direct gap, at the zone-boundary point k = (0.5, 0, −0.5), is forbidden or nearly so: its Kane energy 2|p|²/m is under 0.01 eV. The first transition at that point whose mean Kane energy is 1 eV or more lies 0.68 eV higher.", "Some polarisation reaches 1 per μm at 1.41 eV, and at 1.60 eV all of them do, a spread of 0.19 eV. The first polarisation lies along c and the last at 50° from a, 61° apart.", "Up to 8 eV, the mean ε₂, smoothed, has peaks of 16 at 2.7 eV and 7.5 at 5.5 eV.", "Light of 589 nm lies above the direct gap, so the index there is the real part of a complex one, which we haven't tested and which can change fast with the wavelength. The mean index doesn't rise from 656 nm to 486, where it is 4.29 and 3.97, so it has no Abbe number.", "Sunlight (AM1.5G) offers 43.6 mA/cm² above the band gap of 1.12 eV, of which a film 500 nm thick on a mirror, with no reflection at its front, absorbs 31.4 by direct transitions. With only the radiative loss of a perfect absorber with that gap, a film's efficiency would be 23.8%.", "The remaining notes are on the crystal's structure and ground state.", "At its size, the gap in r²SCAN+rVV10 is typically 20 to 40% too narrow, by our tests, and can be under half the real one."]}, "run_times": {"this_property": ["HSE06 single point with band energies (14 atoms, 40 k-points, bands at 5 k-points): 65 s on 16 vCPUs (AMD EPYC).", "HSE06 single point (14 atoms, 40 k-points): 2.9 min on 16 vCPUs (AMD EPYC).", "r²SCAN+rVV10 single point with independent-particle optics, 2 runs (14 atoms, 96 k-points): 25 s (1 k-point for the optics, 52 empty bands) and 7.7 min (94 empty bands) on 16 vCPUs (AMD EPYC).", "Together these used 3.2 vCPU-hours."]}}